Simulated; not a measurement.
{"formula": "Ca2NF", "space_group": "Fd-3m", "property": "point defect", "of": {"defect": "interstitial F"}, "method": {"name": "r²SCAN supercell at one k-point, searched from several starting structures in PBEsol, relaxed in VASP, given its energies by single points in our DFT code, corrected for its size, and set against HSE06's band edges", "program": "VASP 6.6.1 for the supercells' structures, with our DFT code for their energies, our DFT code for the band edges and the permittivity, and pydefect 0.10.1 for the correction", "known_error": "This sort of defect wasn't checked systematically, but donors' levels deeper than 0.1 eV were 0.4 eV from measured ones on average, and anion vacancies' 0.6 eV, and localised holes were up to 0.8 eV too deep; formation energies were 0.5 eV off for Schottky and Frenkel pairs, nearly all in halides, and a like calculation of neutral oxygen vacancies was 0.8 eV off. All those tests but the oxygen vacancies' had VASP's energies for the supercells, and not our DFT code's. The cells weren't relaxed again in our DFT code, which would usually change the energies only slightly. A capture's relaxation and emission peak are more sensitive to that."}, "notes": ["The remaining notes are on the crystal's structure and ground state.", "The gap in r²SCAN is typically 20 to 30% too narrow, by our tests."], "caution": "Some of these results are doubtful; see the notes after them.", "values": {"host_band_gap_eV": 3.0, "stable_charges": null, "transition_levels": [{"charges": "+2/+1", "above_valence_band_eV": null, "below_conduction_band_eV": null}, {"charges": "+1/0", "above_valence_band_eV": null, "below_conduction_band_eV": null}, {"charges": "0/-1", "above_valence_band_eV": 0.73, "below_conduction_band_eV": 2.27, "kind": "hole localised at the defect"}], "formation_energy_with_fermi_level_at_valence_band_top_eV": {"+2": -0.04, "+1": null, "0": 0.56, "-1": 1.28}, "formation_energy_with_fermi_level_in_mid_gap_eV": -0.21, "growth_for_these_energies": {"favours_the_defect": "most", "chemical_potentials_from_elements_at_0_K_eV": {"F": -5.82}, "in_equilibrium_with": ["N₂ gas at 1000 K and 1 bar", "solid CaF₂ from the Materials Project"]}, "opposite_growth": {"chemical_potentials_from_elements_at_0_K_eV": {"F": -6.36}, "in_equilibrium_with": ["solid Ca₂N from the Materials Project"], "adds_to_formation_energy_eV": 0.54}, "unpaired_electrons": {"+2": 1, "+1": 0, "0": 1, "-1": 0}, "capture_of_a_carrier": {"charge_before": 0, "captures": "electron", "zero_phonon_line_eV": 2.27, "relaxation_energy_eV": 0.59, "mean_phonon_energy_meV": 52, "huang_rhys_factor": 11.3, "classical_barrier_to_nonradiative_capture_eV": 1.21, "emission_peak_if_radiative_eV": 1.68, "emission_width_at_300_K_eV": 0.47}}, "structure": {"origin_choice": 2, "cell": {"a": 9.93}, "sites": [["Ca", "32e", 0.2396, 0.2396, 0.2396], ["N", "16c", 0, 0, 0], ["F", "16d", 0.5, 0.5, 0.5]], "relaxed_in": "r²SCAN", "starting_structure": "a calculated one from the Open Quantum Materials Database"}, "ground_state": {"method": "r²SCAN", "program": "our DFT code", "energy_above_hull_meV_per_atom": 0, "magnetic_order": "none"}, "notes_on_the_results": {"notes": ["Charges from +3 to −1 were calculated, in a supercell of 64 atoms whose images lie 9.9 Å apart. There, at one mean-value k-point, away from Γ, VASP relaxed 17 defect structures with PBEsol, and then, with r²SCAN, the best at each charge that the defect held. A relaxation stops, often at its first step in the second functional, once it is predicted to gain under 4 meV more in the first or 8 meV in the second, and that gain is counted. One that runs out of steps may have up to 50 meV left. The size correction (after Kumagai and Oba) uses a static permittivity of 17.0.", "Aligned by the mean electrostatic potential, HSE06's valence-band top lies 0.48 eV below r²SCAN's, and its conduction-band bottom 0.24 eV above r²SCAN's, whose gap is 2.27 eV with the supercell's settings. Unless it is said below, a deep level stays put while those edges move, so its depth changes by that edge's shift.", "The formation energies and levels are from single points in our DFT code with r²SCAN, at the same k-point, on the structures that VASP relaxed: the perfect cell's and the defect's at charges of +3, +2, +1, 0 and −1, and also as the trapped hole distorts it. The elements' energies are our DFT code's too, as the chemical potentials are. The structures, the spins, the orbitals that decide which states count and the relaxation that follows a capture are VASP's. So are r²SCAN's own gap and band edges above, and the energy by which the perfect crystal traps a carrier, which therefore compares only roughly with the energies here.", "The charges' crossing (+2/−1) lies 0.44 eV above the valence-band top. At the level (0/−1) the hole is localised on a single N (one with 6 Ca neighbours). Its energy is taken from the orbital that it empties, in the distorted cell with that orbital filled, since r²SCAN would spread it out, and moves with the valence-band top from r²SCAN to HSE06.", "At a charge of −1, it has 4 Ca at 2.33 Å and 4 F at 2.74 to 2.77 Å. At a charge of +2, with one unpaired electron and 74% of the atoms' spin on two N, it has 6 Ca at 2.43 to 2.62 Å, and one N atom has moved 3.0 Å away from it. At a charge of 0 the defect has the localised hole. 49% of its orbital is on one N, with 20% in all on two more N nearby. The first N's 6 bonds to Ca, of 2.39 Å, lengthen by between 0.04 and 0.07 Å.", "From its element at 0 K, whatever else that would form, it costs 5.82 eV less.", "At a charge of 0 the defect can capture an electron from the conduction-band bottom, which frees 2.27 eV. The atoms then move, by 1.2 amu^½ Å in mass-weighted distance, and give 0.59 eV to phonons, so the emission peaks at 1.68 eV. Of that relaxation, 0.32 eV is the correction for the cell's size, mostly for the ions' polarisation beyond it. The motion and its forces are only those within the cell. By the forces that set off that motion, the phonons' mean energy is 52 meV, and so the Huang–Rhys factor is 11. That makes the band 0.41 eV wide at half its height in the cold, and 0.47 eV at 300 K. The two states' parabolas cross 1.2 eV up, which is the classical barrier to capture without light. Any error in HSE06's gap passes into these energies. Stiff modes rule the phonons' mean energy, so the Huang–Rhys factor is a lower bound. In our tests in GaN, this method's emission peaks were 0.15 to 0.9 eV too low.", "These further numbers aren't settled. A state at a charge of +3 isn't counted, since this method can't put a further, loosely held hole on the same footing as the trapped first one. If it is counted, then by r²SCAN's own states, at +3, +2, +1, 0 and −1, without the trapped one, (+3/−1) lies 0.56 eV above the valence-band top.", "The closed shell at a charge of +1 came out unstable beside a stable open one, from whose structure it wasn't started. So a lower form or spin of it may have been missed, and its energy and levels aren't settled. By this method a hole also traps itself in the perfect crystal, by 0.51 eV, so no more than the rest of its depth binds it to the defect.", "These numbers aren't settled, and are only for information. The charges that came out stable are +2, 0 and −1. With the Fermi level at the valence-band top, the formation energy came out at 1.67 eV at a charge of +1. Counted from the valence-band top, the runs put the level (+2/0) at 0.30 eV.", "F₂ and N₂ are taken as no richer than at 1000 K and 1 bar, and all else is at 0 K. With the Fermi level less than 0.02 eV above the valence-band top, or less than 1.71 eV below the conduction-band bottom, its energy is below zero, so it would form until it had pushed the Fermi level back.", "Its structure at a charge of +1 isn't described here, and may differ by bonds that are broken or made. Each charge's spin was chosen at a k-point that splits degenerate levels, and in PBEsol unless another came close there, so a higher one may be the true one. Only its likeliest places were calculated, so a lower one may have been missed. At a charge of +2 it has pushed one N so far that it may have taken that atom's site, and left that atom as the interstitial. The two may then cost less apart. Only the nearest neighbours are listed, so longer bonds may be left out. HSE06 often makes so wide a gap too narrow, by a few tenths of an eV or, in the widest, by over 2 eV, so levels may lie further from one edge or both than is given, and one just inside the true gap may be missed. The edges' error also passes into the formation energies of charged states, and of those with a shallow or localised carrier.", "Another form of this crystal is 4 meV per atom lower, so this one may be unstable to a distortion that this supercell can't hold."]}, "run_times": {"this_property": ["Our DFT code, r²SCAN single point, 8 runs: from 9 s (16 atoms, 4×4×4 k-mesh) to 81 s (65 atoms, 1 k-point, spin-polarised) on 4 vCPUs, summing to 6.8 min.", "Our DFT code, HSE06 single point (16 atoms, 4×4×4 k-mesh): 20 s on 16 vCPUs (AMD EPYC).", "Our DFT code, r²SCAN single point with band energies, 2 runs (16 atoms, 4×4×4 k-mesh): 9 s (bands at 4 k-points) and 19 s (bands at 14 k-points) on 4 vCPUs.", "Our DFT code, r²SCAN DFPT Γ-point phonons, permittivity and Born charges with their ground state (16 atoms, 4×4×4 k-mesh, further k-points of its own for the field's response): 19 s on 16 vCPUs (AMD EPYC).", "pydefect, finite-size charge corrections, 26 runs: 2 to 4 s each on 4 vCPUs, summing to 63 s.", "Its runs, timed or not, include those on the perfect crystal, and any on an element, but not those behind its hull of competing phases."]}}